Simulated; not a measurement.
{"formula": "Ta4NbV", "space_group": "C2/m", "property": "electric field gradients and quadrupole couplings", "method": {"name": "r²SCAN", "program": "dft", "known_error": "In our tests on 74 crystals, none a known magnet or with a U, 83 quadrupole couplings lay typically 10% from the measured ones, but small ones can be far off, and in four salts with nearly degenerate d orbitals Fe's Mössbauer splittings were mostly 1.6 to 3 times too large."}, "notes": ["The gradients are for atoms at rest. Vzz is the tensor's principal value of largest size. A coupling is the size of eQVzz/h, for the isotope's tabulated quadrupole moment Q (Stone, IAEA, INDC(NDS)-0833, 2021). A site's number counts its element's sites in the structure's order.", "Spin–orbit coupling is left out, which can move the gradients at and beside Ta. In our tests it moved some heavy elements' by next to nothing, and Bi's in Bi₂Se₃ by over half.", "The remaining notes are on the crystal's structure and ground state.", "r²SCAN can give a metal moments that are too large, or that the real one lacks, and can choose the wrong order."], "caution": "Some of these results are doubtful; see the notes after them.", "structure": {"cell": {"a": 10.357, "b": 3.271, "c": 6.505, "beta": 108.36}, "sites": [["Ta", "4i", 0.3378, 0, 0.172], ["Ta", "4i", 0.3363, 0, 0.6654], ["Nb", "2a", 0, 0, 0], ["V", "2c", 0, 0, 0.5]], "relaxed_in": "r²SCAN", "starting_structure": "a calculated one from the Alexandria database"}, "values": {"sites": {"Ta1": {"Vzz_1e21_V_per_m2": 2.59, "asymmetry": 0.85, "isotope": "181Ta", "quadrupole_coupling_size_MHz": 198, "highest_NQR_line_MHz": 39.2}, "Ta2": {"Vzz_1e21_V_per_m2": 1.69, "asymmetry": 0.11, "isotope": "181Ta", "quadrupole_coupling_size_MHz": 130, "highest_NQR_line_MHz": 27.8}, "Nb": {"Vzz_1e21_V_per_m2": 1.33, "asymmetry": 0.51, "Vzz_axis": "at 41° to its shortest bond (to Ta)", "isotope": "93Nb", "quadrupole_coupling_size_MHz": 10.3, "highest_NQR_line_MHz": 1.68}, "V": {"Vzz_1e21_V_per_m2": -0.91, "asymmetry": 0.66, "isotope": "51V", "quadrupole_coupling_size_MHz": 1.14, "highest_NQR_line_MHz": 0.233}}}, "ground_state": {"method": "r²SCAN", "program": "dft", "energy_above_hull_meV_per_atom": 49, "magnetic_order": "antiferromagnetic"}, "notes_on_the_results": {"notes": ["At Nb, a coarser mesh of k-points changes the gradient by 9%.", "By Löwdin's projections, Nb's d orbitals hold 4.53 electrons, and dxy + dx²−y² − (dxz + dyz)/2 − dz² is +0.02, with z along the axis of Vzz. These counts move charge from anions to cations, so they compare only between sites with like neighbours, and to about 0.03 electron. A positive imbalance makes Vzz more positive, but uneven p orbitals, which aren't counted, often outweigh it.", "At Ta1, Ta2 and V, a coarser mesh of k-points may change the gradient by up to a quarter, or by 0.04 × 10²¹ V/m² where it is small.", "The gradients are those of the magnetic state, whose order, uneven filling of the orbitals or slight distortion can give a site a gradient or an asymmetry that the structure's symmetry forbids. Where it makes a site's atoms differ, the largest is given. Vzz runs from −2.04 to +2.59 at Ta1 and from +1.22 to +1.69 at Ta2. An NQR line leaves out the hyperfine field of that order, which would split it.", "Where the asymmetry is near 1, Vzz's sign and axis say little.", "The remaining notes are on the crystal's structure and ground state.", "A non-collinear magnetic order, of which none was calculated, is likely to be lower."]}, "run_times": {"this_property": ["r²SCAN single point with electric field gradients, 2 runs (24 atoms, spin-polarised): 2.0 min (216 k-points) and 8.5 min (480 k-points) on 16 vCPUs (AMD EPYC).", "r²SCAN single point (24 atoms, 256 k-points, spin-polarised): 2.1 min on 16 vCPUs (AMD EPYC).", "Together these used 3.4 vCPU-hours."]}}